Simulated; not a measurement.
{"formula": "PdV4S8", "space_group": "I-4m2", "property": "relaxed structure and formation energy", "method": {"name": "r²SCAN", "program": "dft", "known_error": "On magnetic metals in our tests, it missed measured formation enthalpies by 0.08 eV per atom and volumes by 2% on average. Its competing phases and elements may have used any of our builds. Put on one zero, their energies agreed within 0.13 meV per atom in nine of ten, but about one magnetic run in fifty ended in another state."}, "notes": ["The hull is built from a list of measured and predicted phases of these elements, in the same method. Most of those were relaxed by a learned potential and then loosely by DFT, which in a few left the potential's cell as it was.", "In our tests the cohesive energies of 22 transition metals missed by 0.4 eV per atom on average, and a compound carries its elements' errors in proportion.", "The states at the Fermi level are averaged over about 0.1 eV.", "A label such as S1 counts that element's sites, in the structure's order.", "The formation energy is relative to fcc Pd (ferromagnetic in r²SCAN, unlike the real metal; the moments lower that metal by about 10 meV per Pd atom), bcc V and orthorhombic S₈.", "Without a U, r²SCAN can turn an insulating sulfide or selenide with moments into a metal, as r²SCAN did GaV₄S₈ in our tests, though most such metals had no gap in HSE06 either.", "r²SCAN can give a metal moments that are too large, or that the real one lacks, and can choose the wrong order."], "structure": {"cell": {"a": 7.156, "c": 8.977}, "sites": [["Pd", "2a", 0, 0, 0], ["V", "8i", 0.2202, 0, 0.3852], ["S", "8i", 0.2371, 0, 0.642], ["S", "8i", 0.2915, 0, 0.1154]], "relaxed_in": "r²SCAN", "before_relaxation": {"source": "a calculated one from the Alexandria database", "space_group": "F-43m", "cell": {"a": 9.745}, "sites": [["Pd", "4a", 0, 0, 0], ["V", "16e", 0.3885, 0.3885, 0.3885], ["S", "16e", 0.1384, 0.1384, 0.1384], ["S", "16e", 0.6267, 0.6267, 0.6267]]}}, "values": {"formation_energy_eV_per_atom": -0.977, "energy_above_hull_meV_per_atom": 60, "cohesive_energy_eV_per_atom": 4.55, "band_gap_eV": 0.0, "states_at_fermi_level_per_eV_per_atom": 0.19, "unenhanced_sommerfeld_coefficient_mJ_per_K2_per_mol_of_atoms": 0.44, "density_g_per_cm3": 4.09, "volume_Å3_per_atom": 17.68, "magnetic_order": "ferromagnetic", "kind_of_order_is_decided_in_this_method": false, "net_moment_μB_per_formula_unit": 6.05, "dimensions_of_bonding": 3, "is_polar": false, "nearest_neighbours_Å": {"V–S": 2.31, "Pd–S": 2.33}, "neighbours": {"Pd": "4 S at 2.33 Å [PdS₄ tetrahedron, angles 101 to 127°]", "V": "6 S at 2.31 to 2.50 Å and 2 V at 3.04 Å [VS₆ octahedron, angles 73 to 98°]", "S1": "3 V (1 at 2.31 and 2 at 2.33 Å)", "S2": "1 Pd at 2.33 Å and 3 V (1 at 2.48 and 2 at 2.50 Å)"}, "shortest_distances_of_other_pairs_Å": {"Pd–V": 3.8}, "lowest_mixture_of_other_formulas": [{"formula": "V5S8", "space_group": "C2/m", "share_of_atoms": 0.8, "formation_energy_eV_per_atom": -1.2, "structure_is_from": "the Materials Project"}, {"formula": "PdS2", "space_group": "Pbca", "share_of_atoms": 0.139, "formation_energy_eV_per_atom": -0.344, "structure_is_from": "the Materials Project"}, {"formula": "PdS", "space_group": "P4_2/m", "share_of_atoms": 0.061, "formation_energy_eV_per_atom": -0.467, "structure_is_from": "the Materials Project"}], "energy_above_that_mixture_meV_per_atom": 60}, "notes_on_the_results": {"notes": ["A learned potential took the first steps in at least one of the crystal's relaxations, and DFT finished the one that gave this structure. The crystal may be unstable against a distortion of lower symmetry.", "The magnetic order is undecided.", "The starting structure has space group F-43m with 13 atoms in the primitive cell.", "Through its 4 S, Pd shares corners with 12 V. Through its 6 S, V shares edges with 6 V, and corners with 3 Pd.", "Another structure of this formula, one built by analogy in space group P-1, lies 29 meV per atom below the crystal. That structure has a formation energy of −1.005 eV per atom and 17.4 Å³ per atom, and is listed with 13 atoms in its primitive cell. On its own mesh of k-points, that structure's gap is zero in r²SCAN (a full calculation may find another magnetic order, and a gap that differs by about 1 eV).", "The search for the ground state also went on from the structure and moments of another calculation of this crystal, which had ended lower than its usual starts, and whose times aren't counted here. That calculation began from its own structure, in space group I-4m2, which may have been a measured one."]}, "run_times": {"relaxation_and_ground_state": ["The learned potential PET-OMat, first guess at the structure, which DFT may not use (13 atoms): 16 s on 4 vCPUs (Intel Xeon).", "r²SCAN single point, 8 runs (13 atoms): from 10 s (6×6×6 k-mesh, light settings) to 78 s (6×6×6 k-mesh, spin-polarised, light settings) on 4 vCPUs (Intel Xeon), summing to 4.6 min.", "r²SCAN single point, 7 runs (spin-polarised): from 14 s to 40 s (both of those: 26 atoms, 108 k-points, light settings) on 16 vCPUs (Intel Xeon), summing to 3.0 min.", "r²SCAN relaxation, 4 runs (spin-polarised): from 20 s (26 atoms, 96 k-points, 2 steps) to 2.0 min (26 atoms, 96 k-points, 8 steps) on 16 vCPUs (Intel Xeon), summing to 4.2 min.", "r²SCAN single point, 6 runs (spin-polarised): from 66 s (13 atoms, 384 k-points) to 2.1 min (26 atoms, 192 k-points) on 4 vCPUs (Intel Xeon), summing to 9.7 min.", "r²SCAN relaxation, 3 runs (spin-polarised): from 45 s (13 atoms, 192 k-points, 2 steps) to 3.9 min (26 atoms, 96 k-points, 5 steps) on 4 vCPUs (Intel Xeon), summing to 8.6 min.", "r²SCAN single point with band energies (13 atoms, 384 k-points, bands at 106 k-points, spin-polarised): 2.0 min on 4 vCPUs (Intel Xeon).", "Together these used 3.6 vCPU-hours."]}}